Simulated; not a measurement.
{"formula": "KAg2CuCl6", "space_group": "P1", "property": "magnetic ground state among collinear orders", "method": {"name": "r²SCAN+U+rVV10 (U = 3 eV on Cu)", "program": "dft", "known_error": "It can choose the wrong order, or give one to a crystal that really has none, and on three antiferromagnets of divalent Cu in our tests, r²SCAN with a U made the strongest coupling 1.3 to 1.9 times the measured one. Its competing phases and elements may have used any of our builds. Put on one zero, their energies agreed within 0.13 meV per atom in nine of ten, but about one magnetic run in fifty ended in another state."}, "notes": ["The moments are spins alone, and a site's is that within a sphere whose radius is about 0.4 of its atom's shortest bond.", "A label such as Cl2 counts that element's sites, in the structure's order.", "The polarisation is averaged over about 0.1 eV."], "caution": "Some of these results are doubtful; see the notes after them.", "values": {"magnetic_order": "ferromagnetic", "kind_of_order_is_decided_in_this_method": false, "net_moment_μB_per_formula_unit": 0.95, "magnetisation_T": 0.046, "site_moments_μB": {"Cu": 0.58, "Cl2": 0.09, "Cl3": 0.08, "Cl4": 0.06, "Cl5": 0.07}, "spin_polarisation_at_fermi_level_percent": 5, "list_of_orders": [{"order": "spins opposed in all of the Cu–Cu pairs at 6.56 Å, all at 6.72 Å and none at 6.76 Å", "energy_meV_per_magnetic_atom": -2.3}, {"order": "spins opposed in none of the Cu–Cu pairs at 6.56 Å, all at 6.72 Å and all at 6.76 Å", "energy_meV_per_magnetic_atom": -1.1}, {"order": "parallel spins", "energy_meV_per_magnetic_atom": 0}, {"order": "spins opposed in all of the Cu–Cu pairs at 6.56 Å, all at 6.72 Å and all at 6.76 Å", "energy_meV_per_magnetic_atom": 0.5}]}, "structure": {"cell": {"a": 6.719, "b": 6.565, "c": 6.836, "alpha": 60.59, "beta": 88.47, "gamma": 69.11}, "sites": [["K", "1a", 0, 0, 0], ["Ag", "1a", 0.3087, 0.4404, 0.7781], ["Ag", "1a", 0.799, 0.4262, 0.3308], ["Cu", "1a", 0.4446, 0.0959, 0.3698], ["Cl", "1a", 0.0662, 0.4807, 0.0706], ["Cl", "1a", 0.2391, 0.9276, 0.6112], ["Cl", "1a", 0.4558, 0.8849, 0.184], ["Cl", "1a", 0.5779, 0.197, 0.6102], ["Cl", "1a", 0.6074, 0.3331, 0.0924], ["Cl", "1a", 0.9613, 0.5514, 0.5493]], "relaxed_in": "r²SCAN+U+rVV10 (U = 3 eV on Cu)", "starting_structure": "a calculated one from the Alexandria database"}, "ground_state": {"method": "r²SCAN+U+rVV10", "program": "dft", "energy_above_hull_meV_per_atom": 53}, "notes_on_the_results": {"notes": ["By their coarse meshes of k-points, the list's energies can be several meV off.", "The magnetic order is undecided, since the lowest states are too close to rank with confidence. One of them has opposed spins and no net moment, and the values are for another.", "No state is clearly lower than this one, of those found from 20 collinear starts. The list's distances and energies, per Cu, are from rougher runs with fewer k-points, on the structure relaxed from parallel spins. With the full k-points, and relaxed only where that promised a gain, the best other state lies 0.4 meV per Cu lower. That is so slight that parallel spins are shown by convention. The list leaves out further states, from +2.5 up.", "The electrons with a U may settle in several states, and this is the lowest that a search found in this cell.", "The crystal comes out as a metal with its U, which suits insulators: a U favours moments, and an order of charges or orbitals that would open a gap can be missed."]}}